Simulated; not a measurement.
{"formula": "Ba3SrI8", "space_group": "I4/mmm", "property": "relaxed structure and formation energy", "method": {"name": "r²SCAN+rVV10", "program": "our DFT code"}, "notes": ["A learned potential took the relaxation's first steps, and DFT finished it. No distortion of lower symmetry was looked for, except any that an order of spins or orbitals brings, so the crystal may be unstable against one.", "The values with spin–orbit coupling rest on a further run, with no atom moved. All the others leave it out. In our tests on six compounds, our DFT code and VASP differed by 0.01 eV per atom on average in the coupling's effect on the formation energy.", "The hull is built from a list of measured and predicted phases of these elements, in the same method. Most of those were relaxed by a learned potential and then loosely by DFT, which in a few left the potential's cell as it was.", "A label such as Ba1 counts that element's sites, in the structure's order.", "The formation energy is relative to bcc Ba, fcc Sr (ferromagnetic in r²SCAN+rVV10, unlike the real metal; the moments lower that metal by about 8 meV per Sr atom) and solid I₂.", "Our list of phases has no other structure of this formula, so none was compared.", "The relaxed crystal is itself among the listed phases, one from the Materials Project.", "The gap of a halide in r²SCAN+rVV10 is typically 25 to 35% too narrow, by our tests."], "structure": {"cell": {"a": 8.18, "c": 16.354}, "sites": [["Ba", "2a", 0, 0, 0], ["Ba", "4d", 0, 0.5, 0.25], ["Sr", "2b", 0, 0, 0.5], ["I", "16m", 0.2459, 0.2459, 0.3769]], "relaxed_in": "r²SCAN+rVV10", "before_relaxation": {"source": "a calculated one from the Materials Project", "space_group": "I4/mmm", "cell": {"a": 8.277, "c": 16.543}, "sites": [["Ba", "2a", 0, 0, 0], ["Ba", "4d", 0, 0.5, 0.25], ["Sr", "2b", 0, 0, 0.5], ["I", "16m", 0.2454, 0.2454, 0.3772]]}}, "values": {"formation_energy_eV_per_atom": -2.016, "energy_above_hull_meV_per_atom": 43, "cohesive_energy_eV_per_atom": 3.7, "band_gap_eV": 3.55, "gap_is_direct": true, "least_direct_gap_eV": 3.55, "density_g_per_cm3": 4.6, "volume_Å3_per_atom": 45.6, "magnetic_order": "none", "formation_energy_with_spin_orbit_eV_per_atom": -1.998, "band_gap_with_spin_orbit_eV": 3.49, "least_direct_gap_with_spin_orbit_eV": 3.49, "dimensions_of_bonding": 3, "is_polar": false, "nearest_neighbours_Å": {"Sr–I": 3.49, "Ba–I": 3.56}, "neighbours": {"Ba1": "8 I at 3.56 Å [BaI₈ cube]", "Ba2": "8 I at 3.56 Å [BaI₈ cube]", "Sr": "8 I at 3.49 Å [SrI₈ cube]", "I": "1 Sr at 3.49 Å and 3 Ba at 3.56 Å"}, "lowest_mixture_of_other_formulas": [{"formula": "Ba2SrI6", "space_group": "P-62m", "share_of_atoms": 0.75, "formation_energy_eV_per_atom": -2.047, "structure_is_from": "the Materials Project"}, {"formula": "BaI2", "space_group": "Pnma", "share_of_atoms": 0.25, "formation_energy_eV_per_atom": -2.096, "structure_is_from": "the Materials Project"}], "energy_above_that_mixture_meV_per_atom": 43}, "notes_on_the_results": {"notes": ["Through its 8 I, each Ba shares edges with 8 Ba and 4 Sr. Through its 8 I, Sr shares edges with 12 Ba.", "No moments survive from a start with parallel spins.", "The band gap is direct, at the zone-boundary point k = (0, 0, 1). The valence bands are as high at Γ, to within 0.01 eV. Here k is in the reciprocal axes of the conventional cell."], "on_the_method": {"known_error": "On compounds with a large volume per atom in our tests, it missed measured formation enthalpies by 0.06 eV per atom and volumes by 1.7% on average. Its competing phases and elements may have used any of our builds. Put on one zero, their energies agreed within 0.13 meV per atom in nine of ten, but about one magnetic run in fifty ended in another state."}}, "run_times": {"relaxation_and_ground_state": ["Our DFT code, r²SCAN+rVV10 single point, 2 runs (12 atoms, 16 k-points): 9 s and 17 s (spin-polarised) on 4 vCPUs (Intel Xeon).", "Our DFT code, r²SCAN+rVV10 relaxation (12 atoms, 16 k-points, 4 steps): 22 s on 4 vCPUs (Intel Xeon).", "Our DFT code, r²SCAN+rVV10 relaxation (12 atoms, 75 k-points, 2 steps): 8 s on 16 vCPUs (Intel Xeon).", "Our DFT code, r²SCAN+rVV10 single point with band energies (12 atoms, 16 k-points, bands at 38 k-points): 21 s on 16 vCPUs (Intel Xeon).", "Our DFT code, r²SCAN+rVV10 single point with band energies, 3 runs (12 atoms, 16 k-points): from 11 s (bands at 4 k-points) to 20 s (bands at 6 k-points) on 4 vCPUs (Intel Xeon), summing to 45 s.", "Our DFT code, r²SCAN+rVV10+SOC single point with band energies (12 atoms, 16 k-points, bands at 7 k-points): 16 s on 16 vCPUs (Intel Xeon).", "Together these used 18 vCPU-minutes."]}}